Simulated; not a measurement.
{"formula": "Ga8BiAs7", "space_group": "F-43m", "property": "core-level binding energy in X-ray photoemission", "of": {"line": "Bi 4f7/2"}, "method": {"name": "HSE06 without the valence electrons' spin–orbit coupling, with a core electron taken out of one atom in a supercell of 64 atoms, and the valence electrons relaxed (ΔSCF)", "program": "dft", "known_error": "In our tests without moments, this calculation in HSE06 put 15 measured lines of elements past Ti too low by 0.4 to 2.8 eV, so only differences between one element's crystals should be set against measurements."}, "notes": ["The hole leaves the supercell charged. The DFT code adds 0.13 eV for its periodic images, with the electrons' permittivity of 14.0 that it gives in r²SCAN.", "Counted from the valence band's top, an energy tells as much of that top as of the atom's charge, and a spectrum that is counted from the Fermi level would lie higher.", "If the valence band's top is mainly of the p states of Bi, spin–orbit coupling would raise it, and the energy with it, by tenths of an eV.", "The energies are the calculation's own, with no measured line to set their scale. In the supercell, the DFT code's search for a lower state of the electrons was off. Satellites, vibrations and surfaces are left out.", "The remaining notes are on the crystal's structure and ground state.", "Without spin–orbit coupling, the gap in r²SCAN of a compound of Pb, Bi or Po can be far wider than the real one, as it is in PbTe and Bi₂Te₃.", "With spin–orbit coupling a gap in r²SCAN is usually too narrow, so it needn't be nearer the real one than the gap without."], "structure": {"cell": {"a": 11.507}, "sites": [["Ga", "16e", 0.1312, 0.1312, 0.1312], ["Ga", "16e", 0.6246, 0.6246, 0.6246], ["Bi", "4a", 0, 0, 0], ["As", "4b", 0.5, 0.5, 0.5], ["As", "24g", 0.0001, 0.25, 0.25]], "relaxed_in": "r²SCAN", "starting_structure": "an ordered model of a disordered alloy, made by putting other elements into a structure from the Materials Project or the Crystallography Open Database and relaxing it with the learned potential PET-OMat"}, "values": {"binding_energy_from_the_valence_band_top_eV": 154.97, "counted_from": "the valence band's top"}, "ground_state": {"method": "r²SCAN", "program": "dft", "energy_above_hull_meV_per_atom": 37, "magnetic_order": "none"}, "notes_on_the_results": {"notes": ["The same calculation in plain r²SCAN gives 156.47 eV. Part of that difference is the core's own, and alike in all of the element's crystals."]}, "run_times": {"this_property": ["HSE06 single point (16 atoms, 32 k-points): 61 s on 16 vCPUs (AMD EPYC).", "r²SCAN DFPT permittivity and Born charges with their ground state (16 atoms, 5×5×5 k-mesh, 7×7×7 k-mesh for the density and further k-points of its own for the field's response): 82 s on 16 vCPUs (AMD EPYC).", "pydefect, image-charge correction: 1 s on 4 vCPUs (Intel Xeon).", "HSE06 ΔSCF core-level binding energy from a ground state and a spin-polarised core-hole run (64 atoms, 2×2×2 k-mesh): 56 min on 32 vCPUs (Intel Xeon).", "r²SCAN single point (16 atoms, 32 k-points): 11 s on 4 vCPUs (AMD EPYC).", "r²SCAN ΔSCF core-level binding energy from a ground state and a spin-polarised core-hole run (64 atoms, 2×2×2 k-mesh): 1.9 min on 16 vCPUs (AMD EPYC).", "Together these used 31 vCPU-hours."]}}